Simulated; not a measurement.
{"formula": "Ca2Au", "space_group": "Pnma", "property": "orbital make-up of the electronic states", "method": {"name": "r²SCAN, with Löwdin's projections of the states", "program": "our DFT code", "known_error": "In our tests on 61 crystals, our DFT code and VASP agreed within 0.05 eV on a centre and 1 point on a share nine times in ten, but another choice of orbitals often changes a share by 10 to 60% of itself, and typically moves a centre by 0.1 eV, or by 0.3 for an early metal's d and 0.7 for a metal's p."}, "notes": ["Our DFT code projects the states on free atoms' orbitals, made orthogonal by Löwdin's method, and our own script averages over energy, so counts and shares are approximate.", "A shell's centre is the mean energy of the middle 80% of its filled states, over all its element's atoms, and its marks are the means around their 10% and 90% points. Its count includes its share of the bonds, so a formally empty shell has one too.", "Energies are from the Fermi level, and states are counted down to −12 eV. A shell may have gaps between its marks, so its centre is a mean and needn't be a level. Weight in a distant band can pull a mark far out, and the centre too.", "Densities of states are of both spins, and are converged to about 5%, except beside narrow peaks and in dips. Those at the Fermi level are averaged over about 0.1 eV, so beside a steep edge they take in its tail.", "The empty d shell of Ca is projected on for the shares, and not for the counts.", "The d shell of Ca is wide enough to take in part of the neighbours' states, so its weight at the Fermi level can be too high.", "These states are calculated without spin–orbit coupling, which would split Au 5d."], "caution": "Some of these results are doubtful; see the notes after them.", "values": {"filled_shells": {"Au 5d": {"electrons_per_atom": 9.8, "centre_eV": -4.78, "lower_mark_eV": -4.9, "upper_mark_eV": -4.6}}, "states_at_the_fermi_level_per_eV_per_atom": 0.7, "mean_states_per_eV_per_atom_in_ranges_from_the_fermi_level": {"−1.5 to 0 eV": 0.46, "−0.3 to 0 eV": 0.64, "0 to 0.3 eV": 0.73, "0 to 1.5 eV": 0.81}, "shares_at_the_fermi_level_percent": {"Ca 3d": 58, "Au 5d": 2, "the rest": 41}, "states_at_the_fermi_level_per_eV_per_atom_of_its_element": {"Ca 3d": 0.6, "Au 5d": 0.038}}, "structure": {"cell": {"a": 7.886, "b": 4.653, "c": 9.364}, "sites": [["Ca", "4c", 0.0235, 0.25, 0.1663], ["Ca", "4c", 0.1458, 0.25, 0.5708], ["Au", "4c", 0.2544, 0.25, 0.8818]], "relaxed_in": "r²SCAN", "starting_structure": "a calculated one from the Alexandria database"}, "ground_state": {"method": "r²SCAN", "program": "our DFT code", "energy_above_hull_meV_per_atom": 5, "magnetic_order": "none"}, "notes_on_the_results": {"notes": ["Within 1.5 eV of the Fermi level the density of states, per eV and atom and averaged over about 0.1 eV, is highest (1.30) at the upper end of that range. Within 1.5 eV of the Fermi level it is lowest (0.29) at −0.70 eV.", "The rest of the states lies in shells that aren't named, such as most elements' outer s, or in no orbital, as between the atoms. At the Fermi level it is so large that the named shells are a poor description. Most metals' empty p shells aren't projected on, so their neighbours' counts and shares take in part of that weight.", "The remaining notes are on the crystal's structure and ground state.", "Learned potentials relaxed some other structures of this formula and put them higher, and DFT didn't calculate them, so one may still be lower."]}, "run_times": {"this_property": ["Our DFT code, r²SCAN single point with density of states, 2 runs (12 atoms, 160 k-points, 882-point k-mesh for the density of states): 33 to 34 s each on 16 vCPUs (AMD EPYC).", "Of these, the runs added for the analysis of the shells (methods run: r²SCAN) used 9.1 vCPU-minutes.", "Of these, the runs added for the analysis of the Fermi level (methods run: r²SCAN) used 8.8 vCPU-minutes.", "A calculation may also rest on runs that weren't added for it."]}}